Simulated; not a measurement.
{"formula": "SrRh2Ga3", "space_group": "Cmcm", "property": "relaxed structure and formation energy", "method": {"name": "r²SCAN", "program": "dft", "known_error": "On alloys and other crystals with few anions or none in our tests, it missed measured formation enthalpies by 0.05 eV per atom and volumes by 1.5% on average. Its competing phases and elements may have used any of our builds. Put on one zero, their energies agreed within 0.13 meV per atom in nine of ten, but about one magnetic run in fifty ended in another state."}, "notes": ["A learned potential took the relaxation's first steps, and DFT finished it. No distortion of lower symmetry was looked for, except any that an order of spins or orbitals brings, so the crystal may be unstable against one.", "The hull is built from a list of measured and predicted phases of these elements, in the same method. Most of those were relaxed by a learned potential and then loosely by DFT, which in a few left the potential's cell as it was.", "In our tests the cohesive energies of 22 transition metals missed by 0.4 eV per atom on average, and a compound carries its elements' errors in proportion.", "The states at the Fermi level are averaged over about 0.1 eV.", "A label such as Ga1 counts that element's sites, in the structure's order.", "The formation energy is relative to fcc Sr (ferromagnetic in r²SCAN, unlike the real metal; the moments lower that metal by about 8 meV per Sr atom), fcc Rh and α-Ga.", "Our list of phases has no other structure of this formula, so none was compared."], "values": {"formation_energy_eV_per_atom": -0.736, "energy_above_hull_meV_per_atom": 0, "cohesive_energy_eV_per_atom": 4.27, "band_gap_eV": 0.0, "states_at_fermi_level_per_eV_per_atom": 0.36, "unenhanced_sommerfeld_coefficient_mJ_per_K2_per_mol_of_atoms": 0.85, "density_g_per_cm3": 7.46, "volume_Å3_per_atom": 18.65, "magnetic_order": "none", "dimensions_of_bonding": 3, "is_polar": false, "nearest_neighbours_Å": {"Rh–Ga": 2.47, "Sr–Ga": 3.15}, "neighbours": {"Sr": "11 Ga at 3.15 to 3.55 Å, 8 Rh (4 at 3.59 and 4 at 3.62 Å) and 2 Sr at 3.76 Å", "Rh": "6 Ga (2 at 2.47, 2 at 2.53 and 2 at 2.61 Å), 2 Rh at 2.83 Å and 4 Sr (2 at 3.59 and 2 at 3.62 Å)", "Ga1": "4 Rh at 2.53 Å, 4 Ga (2 at 2.58 and 2 at 3.01 Å) and 3 Sr (1 at 3.15 and 2 at 3.55 Å)", "Ga2": "4 Rh (2 at 2.47 and 2 at 2.61 Å), 3 Ga (1 at 2.58 and 2 at 3.11 Å) and 4 Sr (1 at 3.28, 2 at 3.47 and 1 at 3.53 Å)"}, "lowest_mixture_of_other_formulas": [{"formula": "SrRh2Ga2", "space_group": "Fddd", "share_of_atoms": 0.417, "formation_energy_eV_per_atom": -0.768, "structure_is_from": "the Materials Project"}, {"formula": "RhGa", "space_group": "Pm-3m", "share_of_atoms": 0.333, "formation_energy_eV_per_atom": -0.727, "structure_is_from": "the Materials Project"}, {"formula": "SrGa2", "space_group": "P6/mmm", "share_of_atoms": 0.25, "formation_energy_eV_per_atom": -0.602, "structure_is_from": "the Materials Project"}], "energy_above_that_mixture_meV_per_atom": -23}, "structure": {"cell": {"a": 10.182, "b": 7.77, "c": 5.659}, "sites": [["Sr", "4c", 0, 0.1597, 0.25], ["Rh", "8e", 0.3006, 0, 0], ["Ga", "4c", 0, 0.5653, 0.25], ["Ga", "8g", 0.1917, 0.7816, 0.25]], "relaxed_in": "r²SCAN", "before_relaxation": {"source": "a calculated one from the Open Quantum Materials Database", "space_group": "Cmcm", "cell": {"a": 10.155, "b": 7.913, "c": 5.704}, "sites": [["Sr", "4c", 0, 0.158, 0.25], ["Rh", "8e", 0.2975, 0, 0], ["Ga", "4c", 0, 0.5574, 0.25], ["Ga", "8g", 0.1898, 0.7806, 0.25]]}}, "notes_on_the_results": {"notes": ["The relaxed crystal is itself among the listed phases, one from OQMD.", "No lower state came from starting with parallel spins."]}, "run_times": {"relaxation_and_ground_state": ["The learned potential PET-MAD, first guess at the structure, which DFT may not use (12 atoms): 16 s on 4 vCPUs (AMD EPYC).", "r²SCAN single point, 4 runs (12 atoms): from 11 s (160 k-points, light settings) to 24 s (160 k-points, spin-polarised, light settings) on 4 vCPUs (AMD EPYC), summing to 70 s.", "r²SCAN single point (12 atoms, 420 k-points): 12 s on 16 vCPUs (AMD EPYC).", "r²SCAN relaxation (12 atoms, 180 k-points, 5 steps): 9 s on 16 vCPUs (AMD EPYC).", "r²SCAN single point with band energies (12 atoms, 192 k-points, bands at 171 k-points): 19 s on 16 vCPUs (AMD EPYC).", "Together these used 16 vCPU-minutes."]}}